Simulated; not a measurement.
{"formula": "Rb2Mg(SeO4)2·6H2O", "space_group": "P2_1/c", "property": "band gap under pressure", "method": {"name": "r²SCAN, from cells of slightly less and more volume with the shape and atoms relaxed, at 0 K", "program": "dft", "known_error": "In our tests of r²SCAN on nine mostly stiff crystals without moments, the gap's dE/d ln V was on average 1.0 eV from the measured one and its dE/dP 7 meV per GPa, though a soft crystal's error per GPa can be many times that."}, "notes": ["The remaining notes are on the crystal's structure and ground state.", "The gap in r²SCAN is typically 20 to 30% too narrow, by our tests."], "values": {"gap_slope_with_pressure_meV_per_GPa": 83.2, "gap_slope_with_log_volume_eV": -2.09, "least_direct_gap_slope_with_log_volume_eV": -2.22, "hydrostatic_bulk_modulus_GPa": 25.2}, "structure": {"cell": {"a": 6.348, "b": 12.575, "c": 9.351, "beta": 104.97}, "sites": [["Rb", "4e", 0.3382, 0.1559, 0.6322], ["Mg", "2a", 0, 0, 0], ["H", "4e", -0.0057, 0.1841, 0.8534], ["H", "4e", 0.0737, 0.5949, 0.7664], ["H", "4e", 0.0927, 0.1255, 0.2401], ["H", "4e", 0.3153, 0.0884, 0.2091], ["H", "4e", 0.3294, 0.6385, 0.5258], ["H", "4e", 0.3374, 0.5575, 0.401], ["Se", "4e", 0.2721, 0.6373, 0.0956], ["O", "4e", 0.0195, 0.109, 0.8336], ["O", "4e", 0.0406, 0.68, 0.1258], ["O", "4e", 0.1632, 0.1078, 0.1616], ["O", "4e", 0.2256, 0.5675, 0.9423], ["O", "4e", 0.2889, 0.5656, 0.4918], ["O", "4e", 0.403, 0.5606, 0.2335], ["O", "4e", 0.431, 0.7395, 0.0867]], "relaxed_in": "r²SCAN", "starting_structure": "a measured one from the Crystallography Open Database"}, "ground_state": {"method": "r²SCAN", "program": "dft", "energy_above_hull_meV_per_atom": 0, "band_gap_eV": 4.94, "magnetic_order": "none"}, "notes_on_the_results": {"notes": ["With 2% less and more volume (steps of 0.02 in ln V), and the shape and atoms relaxed, the pressure changes by +0.53 and −0.47 GPa, which is a bulk modulus of 25.2 GPa. Each 1% of volume changes a by 0.38%, b by 0.34% and c by 0.26%, and the angles too.", "The r²SCAN gap changes by +42 meV when squeezed and by −42 meV when stretched, so dE/d ln V is −2.09 eV and dE/dP is 83.2 meV per GPa.", "The least direct gap changes by +45 meV when squeezed and by −44 meV when stretched, so its dE/d ln V is −2.22 eV and its dE/dP is 88.3 meV per GPa."]}, "run_times": {"this_property": ["r²SCAN relaxation in a fixed cell, 9 runs (62 atoms, 63 k-points): from 46 s to 2.5 min (both of those: 5 steps) on 16 vCPUs, summing to 11 min.", "r²SCAN single point with band energies, 3 runs (62 atoms, 12 k-points, bands at 34 k-points): 35 to 47 s each on 16 vCPUs (Intel Xeon), summing to 2.1 min.", "Together these used 3.5 vCPU-hours."]}}